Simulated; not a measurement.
{"formula": "CeNi(PO4)2", "space_group": "P-3m1", "property": "effective masses", "method": {"name": "r²SCAN+U without spin–orbit coupling or phonons, as the bare bands' conductivity masses, averaged over each edge's carriers at 300 K", "program": "The DFT code and BoltzTraP2 26.3.1", "known_error": "We have no test on magnets or on bands as narrow as its electrons', whose masses depend strongly on the functional and the U, and whose real carriers often hop as small polarons."}, "notes": ["A carrier's mass is the harmonic mean over directions.", "The distance to the next band is the least at one k-point, among the states within 0.1 eV of the edge.", "The masses are averaged over magnetic domains.", "The moments are held in their order, which a real crystal may have lost at 300 K. Another order, even of nearly the same energy, can halve or double a heavy mass.", "Values are capped at 50 mₑ. A heavier mass is only rough, and the interpolation's noise can make it far too light.", "These masses can depend strongly on the U, and with the same U two codes differed by a quarter in one of our tests. Real carriers in such a crystal may hop as small polarons, which are left out.", "The remaining notes are on the crystal's structure and ground state.", "In our tests on oxides of divalent Mn or Ni, the gap in r²SCAN with a U was mostly too narrow, by up to 1.8 eV.", "r²SCAN+U can choose the wrong magnetic order, or give one to a crystal that really has none."], "caution": "Some of these results are doubtful; see the notes after them.", "values": {"electron_mass_mₑ": "over 50", "electron_masses_by_direction_mₑ": {"in the ab plane": 46, "along c": "over 50"}, "electron_density_of_states_mass_mₑ": 34, "effective_density_of_conduction_states_at_300_K_per_cm3": 5e+21, "distance_to_the_next_conduction_band_of_its_spin_eV": 0.0, "hole_mass_mₑ": 2.6, "hole_masses_by_direction_mₑ": {"in the ab plane": 2.1, "along c": 4.9}, "hole_density_of_states_mass_mₑ": 3.4, "effective_density_of_valence_states_at_300_K_per_cm3": 1.5e+20, "distance_to_the_next_valence_band_of_its_spin_eV": 0.0}, "structure": {"cell": {"a": 5.09, "c": 6.542}, "sites": [["Ce", "1a", 0, 0, 0], ["Ni", "1b", 0, 0, 0.5], ["P", "2d", "1/3", "2/3", 0.216], ["O", "2d", "1/3", "2/3", 0.9822], ["O", "6i", 0.1679, 0.8321, 0.2875]], "relaxed_in": "r²SCAN+U (U = 1 eV on Ce and 2.4 eV on Ni)", "starting_structure": "a calculated one from the Alexandria database"}, "ground_state": {"method": "r²SCAN+U", "program": "dft", "energy_above_hull_meV_per_atom": 50, "magnetic_order": "antiferromagnetic"}, "notes_on_the_results": {"notes": ["Electrons: 45.7 mₑ in the ab plane and 900 along c, with a harmonic mean of 67. Their density-of-states mass, with all bands and valleys, is 34.2 mₑ. At the edge's own wavevector, the next band of its spin lies 0.04 eV higher. Among the states within 0.1 eV of the edge, that vertical distance falls to zero.", "The gap of these bands, 1.12 eV, is well under HSE06's, 2.27, but HSE06 can overstate the gaps of such compounds, so either may be the nearer.", "The conduction band may be cerium's 4f, which r²SCAN misplaces.", "The magnetic cell is twice as large as the crystal's primitive cell. That folds the bands, so the next band can be the same one, brought from another wavevector."]}, "run_times": {"this_property": ["r²SCAN+U single point with band energies, 5 runs (24 atoms, 144 k-points, spin-polarised): from 50 s (bands at 56 k-points) to 3.0 min (bands at 261 k-points) on 16 vCPUs (Intel Xeon), summing to 11 min.", "BoltzTraP2, band interpolation and Boltzmann transport (24 atoms, 40 bands, 575 irreducible k-points): 11 s on 4 vCPUs (AMD EPYC).", "Together these used 2.8 vCPU-hours."]}}